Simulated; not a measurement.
{"material": "amorphous Ge₂₉Si₁₈Se₅₃", "nominal_atomic_percent": {"Ge": 29.0, "Se": 53.0, "Si": 18.0}, "how_its_cells_were_made": "A learned potential (a NEP) cooled 6 melts of about 100 atoms (starting temperature 1200 K) at 0.7 K/ps, under 0.3 GPa, and another, PET-MAD, annealed them. VASP, in r²SCAN+rVV10 without spin, then relaxed each glass's atoms and volume at 0 K. The melts were cooled under a load, which was chosen to bring six trial glasses near their measured densities. So fast a quench leaves more disorder than a real glass has, and the composition may really crystallise or unmix.", "cell": "Number 1 of 6. One cell's values scatter about the glass's.", "atoms_in_the_cell": {"Ge": 29, "Se": 53, "Si": 18}, "structure": {"method": "A learned potential's quench, last relaxed in r²SCAN+rVV10 by our DFT code.", "cubic_cell_side_angstrom": 14.089, "positions_angstrom": {"Ge": [[1.08, 7.21, 8.85], [12.97, 10.47, 6.99], [5.13, 8.96, 13.14], [12.37, 10.3, 4.58], [7.99, 13.81, 12.47], [10.81, 13.54, 0.71], [10.22, 11.61, 3.95], [7.67, 0.23, 5.91], [5.46, 5.38, 12.71], [6.14, 7.27, 2.35], [0.73, 0.86, 13.81], [5.73, 11.53, 4.84], [0.51, 10.16, 3.38], [8.92, 1.87, 11.84], [5.97, 4.5, 10.44], [10.27, 13.32, 9.8], [12.37, 1.3, 13.95], [0.87, 9.24, 12.17], [7.44, 2.58, 10.03], [6.43, 11.87, 1.16], [2.01, 8.53, 1.93], [10.58, 3.73, 3.89], [12.31, 11.57, 0.04], [0.27, 11.55, 1.37], [4.56, 9.62, 10.65], [13.97, 6.87, 12.23], [11.44, 2.13, 11.74], [12.05, 11.54, 9.75], [12.87, 10.52, 11.92]], "Se": [[2.5, 3.24, 5.55], [7.61, 14.02, 0.64], [9.96, 6.44, 0.67], [8.03, 8.93, 2.86], [10.11, 12.66, 12.17], [1.73, 11.63, 4.92], [6.1, 4.06, 6.26], [2.18, 9.52, 10.1], [9.07, 5.98, 6.13], [4.29, 1.44, 3.02], [12.0, 2.38, 5.43], [11.43, 4.56, 11.71], [4.63, 12.05, 10.73], [11.68, 8.27, 11.91], [13.83, 12.25, 8.28], [0.49, 1.11, 3.29], [4.1, 1.31, 12.05], [9.04, 1.79, 3.6], [1.97, 10.35, 14.04], [5.39, 3.77, 0.37], [9.05, 3.0, 8.31], [6.88, 7.2, 13.04], [4.35, 12.83, 0.19], [4.06, 9.7, 2.66], [13.56, 5.35, 7.05], [7.19, 6.18, 9.27], [8.58, 3.32, 13.74], [5.59, 7.46, 5.01], [3.93, 3.99, 9.34], [10.97, 9.83, 1.14], [2.96, 6.41, 7.41], [11.92, 13.39, 3.19], [0.74, 8.87, 6.93], [7.15, 10.52, 13.14], [3.13, 6.06, 12.97], [7.07, 13.18, 3.79], [8.24, 11.13, 9.76], [5.98, 0.89, 9.13], [12.41, 1.32, 9.64], [13.64, 7.03, 0.62], [11.67, 7.99, 4.95], [0.99, 6.49, 4.17], [5.28, 9.07, 8.37], [10.05, 13.15, 6.09], [2.13, 0.85, 8.74], [0.85, 3.24, 11.29], [12.08, 3.38, 1.14], [1.97, 4.41, 2.03], [11.34, 9.61, 8.48], [7.36, 5.09, 2.86], [5.89, 12.46, 7.07], [0.72, 13.47, 11.87], [8.4, 9.65, 6.51]], "Si": [[3.16, 4.12, 0.12], [6.93, 9.39, 4.76], [1.58, 5.27, 6.02], [1.28, 13.74, 1.67], [6.89, 10.59, 7.97], [7.11, 5.65, 4.98], [2.29, 2.52, 3.33], [7.82, 4.76, 7.6], [3.53, 13.47, 2.16], [6.78, 12.0, 11.4], [0.54, 1.15, 10.41], [10.77, 0.7, 4.61], [2.27, 2.42, 12.88], [3.63, 11.67, 3.7], [3.96, 1.79, 9.85], [13.63, 7.26, 5.75], [10.59, 4.45, 13.82], [11.63, 7.92, 0.12]]}}, "density": {"method": "The volume that VASP's r²SCAN+rVV10 gave after the learned potential's quench.", "known_error": "It was about 4% under the measured density in 32 chalcogenide glasses and films.", "g_per_cm3": 4.04}, "thermal_conductivity": {"method": "Calculated by the harmonic theory of Allen and Feldman, in r²SCAN+rVV10 without spin, by our plane-wave PAW DFT code. That relaxed the cell's atoms again at its volume, to 0.003 eV/Å, and found its force constants by perturbation theory, at 300 eV and Γ. They were interpolated to 4×4×4 wavevectors, with the long-ranged forces of the Born charges. A mode's diffusivity sums its couplings to the others by the heat flux, and we gave that sum's delta function a Gaussian's standard deviation of 0.47 meV, which is four spacings of the lower half of the modes. The modes have Bose–Einstein statistics, and the structure is frozen at every temperature. Anharmonicity, the long free paths of sound waves, any electrons' heat and a film's interfaces are left out.", "known_error": "It usually reads low, and it failed its check on changes. For about 35 chalcogenide glasses and films at room temperature, it gave a median of about 0.75 of the measured value, and 0.6 to 1.15 for eight in ten. Most bulk selenides read about 0.7, as did Ge₂Sb₂Te₅, the best-measured film, while one laboratory's films and two Te-rich glasses mostly read high. It followed the changes among bulk Ge–Ga–Se glasses, but among like tellurides it did worse than assuming none. Other temperatures are unchecked, and many such glasses soften or crystallise below 600 K.", "at_300_k_w_per_m_k": 0.168, "along_x_y_and_z_at_300_k_w_per_m_k": [0.169, 0.166, 0.169], "by_temperature_w_per_m_k": {"100 K": 0.147, "150 K": 0.158, "200 K": 0.163, "250 K": 0.166, "300 K": 0.168, "400 K": 0.17, "500 K": 0.171, "600 K": 0.171}}, "dielectric_response": {"method": "Perturbation theory in r²SCAN+rVV10 by our DFT code, on one shifted k-point, with the ions' part from the harmonic modes at Γ. One soft mode can dominate that part in a cell.", "known_error": "These weren't checked against measurements, and defect levels in a quenched cell's gap can inflate them. In 99 chalcogenide cells the electronic constant was a median 6% above that of a method in VASP, and the static one 9%.", "electronic_dielectric_constant": 7.29, "static_dielectric_constant": 11.7, "mean_born_charges_e": {"Ge": 1.5, "Se": -1.52, "Si": 2.05}}, "run_times": ["r²SCAN+rVV10 relaxation, perturbation theory with a field and Allen–Feldman sums in our DFT code (100 atoms): 943 s on 16 vCPUs (AMD EPYC)."]}